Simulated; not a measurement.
{"material": "amorphous SiO₂/largely crystalline HfO₂ with an oxide layer of 75% Dy and 25% Na", "family": "dipole layers between amorphous silica and largely crystalline hafnia", "design": {"dopant": "Na", "codopant": "Dy", "share": 75}, "added_cations_1e14_per_cm2": {"Dy": 5.44, "Na": 1.81}, "method": "Learned potentials made this structure. NEP89 quenched the two films, and PET-MAD relaxed them, and then, with every mass set to 25 u, melted the middle of the stack at 5000 K, held it at 3200 K for 4.5 ps, cooled it to 1400 K in 9 ps and then to 100 K, and relaxed it. r²SCAN in our DFT code at 500 eV (PAW, Γ point, dipole correction) then relaxed it for up to 12 steps, towards 0.12 eV/Å. Atoms tagged 0 stayed where the potentials put them, and those tagged 2 moved as one body. The undoped stacks' and crystalline oxides' values were calculated beforehand in our DFT code, with the same PAW files. A threshold shift is the vacuum step of a blank, which is the same stack with a layer of HfO₂, less this stack's. The learned potential is poor for open 4f shells, so it melted Y in place of Dy, and only the DFT relaxation tells the two apart. There Dy is trivalent, with its 4f electrons held in the core, so their levels are left out of the gap.", "check_against_measurements": "This method missed its check: for six elements, differences between mean shifts were 0.32 V off, where 0.25 was allowed and predicting no change gives 0.44. That supports a large change's direction, and not its size. The other quantities are unchecked. Measured with Dy alone, in other stacks: about −0.25 V from a 1 nm cap, of which an unknown share reached the interface (Van Elshocht et al., Journal of Vacuum Science and Technology B 27, 209, 2009). No measured shift was compared for Na.", "limits": "There is no silicon channel, gate metal or fixed charge, and the layer was put at the interface by hand. The potentials have no explicit long-range electrostatics. PET-MAD's energies favour large dipoles more than r²SCAN's do, so it probably exaggerates differences between layers. The slab's free faces can set its gap. The melt's height is fixed by an assumed volume for each oxide, which the added thickness mostly repeats.", "note": "This is one small glass. Its step scatters from glass to glass by 0.6 to 1.2 V, depending on the layer, so only the mean of many is a prediction. A state's shares are as our DFT code divides it among the atoms, and another division would give other shares.", "caution": "Some of these results are doubtful; see the notes after them.", "zero_of_the_shifts": "The blank only adds HfO₂ to HfO₂, which should shift nothing, yet its vacuum step lies 0.26 ± 0.05 V from that of the stack with no layer, for an unknown cause. So the zero of these shifts is unsure by about that much, and those from the blank were mostly more negative than the measured ones.", "threshold_shift_of_all_cells_V": {"mean": -0.84, "standard_error": 0.089, "cells": 127, "mean_from_the_stack_with_no_layer": -0.579}, "r2SCAN": {"vacuum_step_hafnia_less_silica_eV": -1.132, "slab_gap_eV": 4.384, "highest_filled_state_shares": {"Si": 0.02, "O": 0.95, "Hf": 0.0, "Dy": 0.03, "Na": 0.0}, "lowest_empty_state_shares": {"Si": 0.0, "O": 0.4, "Hf": 0.59, "Dy": 0.0, "Na": 0.0}, "threshold_shift_V": -0.241, "largest_force_left_eV_per_angstrom": 1.202, "dopants": {"Dy": {"effective_coordination_number": 5.13, "oxygen_bond_angstrom": 2.264, "share_of_its_oxygens_on_Si": 0.46, "share_of_its_oxygens_on_Hf": 0.61}, "Na": {"effective_coordination_number": 4.39, "oxygen_bond_angstrom": 2.415, "share_of_its_oxygens_on_Si": 0.56, "share_of_its_oxygens_on_Hf": 0.44}}, "Si_O_Si_bridges": 42, "oxygens_on_one_Si": 12, "O_O_bonds": 0}, "structure_from_the_learned_potentials": {"cell_angstrom": [10.5, 10.5, 29.0], "elements": "Si Si Si O Si O Si O O O O Si Si Si Si O O Si O Si Si O O Si O Si O O Si O O Si O Si O Si Si O Si Si Si O O O O O O O O Si O O O O Si O O O O O O O O O O O O O O O O O O Hf Hf O O O O O O O O O Hf O O O O O O O O Hf O O O Hf O Hf O O Hf O Hf Hf Hf O O O Hf O O Hf Hf O O Hf O O Hf Hf O O O Hf Hf O O Hf Hf O Hf O O O O Hf Hf O O Hf O O O O Dy O O Dy O Dy O O Dy O Dy Dy Na Na O O", "tags": "101111000111011101011101101001101000010001110000010101001001000001010111211112112111222122212111221211221122222222112222112121111211212112121221111111111111111111", "positions_angstrom": [[3.158, 7.449, 11.272], [4.583, 10.281, 6.251], [5.485, 5.928, 11.095], [1.086, 0.196, 11.685], [9.398, 7.248, 12.506], [8.369, 4.118, 10.201], [7.96, 3.932, 8.637], [3.571, 0.845, 5.493], [2.392, 4.998, 7.755], [7.011, 9.255, 14.834], [5.974, 6.808, 9.832], [7.128, 7.68, 14.412], [2.43, 1.911, 6.01], [6.861, 0.253, 14.099], [4.873, 3.02, 10.626], [2.754, 0.636, 9.795], [4.439, 0.126, 7.854], [9.869, 4.206, 13.438], [9.932, 1.533, 7.51], [7.501, 3.934, 11.543], [1.809, 9.984, 10.446], [4.54, 6.929, 11.955], [4.771, 2.489, 9.032], [1.575, 7.961, 13.709], [4.678, 4.633, 10.559], [3.667, 1.329, 8.656], [3.064, 6.656, 9.878], [2.744, 3.464, 5.582], [8.448, 7.494, 6.808], [10.436, 8.114, 13.5], [6.647, 4.033, 16.831], [3.612, 7.319, 6.538], [1.95, 7.205, 12.298], [7.721, 10.218, 6.07], [0.664, 5.128, 5.89], [2.115, 6.365, 8.587], [6.062, 6.389, 8.277], [5.65, 0.143, 13.04], [2.249, 4.91, 6.131], [8.604, 1.15, 8.363], [9.87, 1.815, 5.906], [3.87, 2.344, 11.645], [0.816, 9.049, 9.566], [9.543, 7.65, 10.916], [9.361, 3.34, 5.568], [0.924, 1.578, 5.441], [7.606, 2.42, 8.178], [9.434, 7.773, 8.086], [8.337, 8.736, 5.768], [10.289, 7.753, 9.467], [4.711, 6.505, 7.417], [6.401, 2.792, 11.232], [7.852, 10.403, 7.682], [7.865, 7.617, 12.916], [9.651, 4.77, 6.312], [9.295, 4.494, 7.885], [0.652, 6.398, 9.25], [6.132, 10.405, 5.725], [3.072, 6.178, 5.482], [4.183, 6.437, 17.711], [4.128, 8.732, 5.952], [7.008, 7.414, 7.502], [8.808, 6.131, 5.978], [6.715, 4.896, 8.266], [2.352, 7.602, 7.548], [2.117, 6.988, 14.87], [8.712, 0.802, 5.326], [3.1, 9.074, 11.048], [2.51, 1.845, 7.637], [9.0, 0.998, 9.927], [6.718, 5.298, 11.971], [8.517, 3.437, 12.723], [8.555, 1.615, 23.6], [3.039, 6.816, 19.485], [3.185, 10.493, 19.532], [1.156, 9.21, 16.613], [3.796, 0.332, 17.633], [8.524, 3.366, 21.646], [9.483, 3.659, 17.935], [7.169, 4.988, 19.562], [0.87, 8.601, 23.674], [9.649, 8.47, 19.977], [9.695, 5.111, 20.076], [1.643, 3.581, 17.783], [4.679, 5.103, 22.13], [8.558, 8.607, 23.61], [8.522, 10.354, 21.654], [1.956, 5.04, 19.91], [5.799, 3.356, 21.834], [3.309, 1.608, 23.612], [8.527, 6.865, 21.644], [4.382, 1.584, 20.062], [0.554, 6.859, 21.844], [8.359, 3.314, 19.607], [4.441, 5.196, 19.992], [9.583, 1.635, 20.002], [3.31, 8.598, 23.6], [7.268, 6.856, 23.226], [4.435, 3.342, 18.066], [9.934, 5.111, 22.131], [7.219, 1.79, 19.042], [8.254, 7.044, 15.355], [7.263, 3.361, 23.226], [3.275, 6.837, 21.652], [8.186, 6.902, 19.551], [8.131, 10.366, 19.397], [9.935, 8.606, 22.143], [3.269, 10.36, 21.655], [3.27, 3.347, 21.646], [3.308, 5.094, 23.606], [9.935, 1.609, 22.138], [0.868, 1.609, 23.668], [0.865, 5.109, 23.664], [7.266, 10.358, 23.234], [0.351, 8.449, 18.242], [6.75, 6.822, 17.849], [0.547, 3.359, 21.848], [2.019, 10.354, 23.243], [6.119, 8.604, 23.658], [0.548, 10.356, 21.86], [5.597, 5.014, 18.246], [3.929, 6.598, 15.582], [6.114, 5.107, 23.655], [0.532, 3.109, 13.148], [8.555, 5.115, 23.597], [0.51, 5.086, 18.529], [3.056, 3.244, 19.482], [4.42, 8.551, 19.673], [6.643, 10.148, 17.833], [2.018, 6.85, 23.237], [5.575, 8.505, 17.944], [3.353, 1.4, 14.679], [4.678, 1.608, 22.136], [1.904, 8.817, 19.471], [6.116, 1.614, 23.659], [1.875, 1.505, 19.443], [7.12, 8.584, 19.691], [4.686, 8.602, 22.133], [2.699, 10.276, 15.918], [5.794, 10.358, 21.849], [8.357, 0.511, 13.451], [2.019, 3.355, 23.235], [5.8, 6.853, 21.835], [1.563, 6.741, 18.06], [9.537, 6.662, 17.963], [1.268, 1.299, 16.141], [2.003, 3.108, 15.139], [9.834, 4.357, 15.042], [6.488, 1.342, 15.269], [8.403, 5.27, 16.425], [9.563, 10.201, 18.011], [5.793, 1.644, 17.31], [9.796, 5.672, 12.702], [3.626, 4.642, 15.312], [3.62, 0.485, 12.693], [4.222, 8.632, 16.358], [0.261, 1.704, 17.984], [9.679, 1.294, 11.956], [5.439, 3.34, 14.525], [9.451, 9.507, 15.28], [2.336, 9.393, 13.98], [5.698, 6.893, 14.627]]}, "structure_after_r2SCAN": {"cell_angstrom": [10.5, 10.5, 29.0], "elements": "Si Si Si O Si O Si O O O O Si Si Si Si O O Si O Si Si O O Si O Si O O Si O O Si O Si O Si Si O Si Si Si O O O O O O O O Si O O O O Si O O O O O O O O O O O O O O O O O O Hf Hf O O O O O O O O O Hf O O O O O O O O Hf O O O Hf O Hf O O Hf O Hf Hf Hf O O O Hf O O Hf Hf O O Hf O O Hf Hf O O O Hf Hf O O Hf Hf O Hf O O O O Hf Hf O O Hf O O O O Dy O O Dy O Dy O O Dy O Dy Dy Na Na O O", "tags": "101111000111011101011101101001101000010001110000010101001001000001010111211112112111222122212111221211221122222222112222112121111211212112121221111111111111111111", "positions_angstrom": [[3.127, 7.421, 11.182], [4.583, 10.281, 6.251], [5.428, 5.88, 11.094], [1.078, 0.203, 11.653], [9.254, 7.079, 12.345], [8.34, 4.091, 10.201], [7.96, 3.932, 8.637], [3.571, 0.845, 5.493], [2.392, 4.998, 7.755], [6.461, 9.095, 14.332], [5.948, 6.774, 9.85], [6.967, 7.562, 14.218], [2.43, 1.911, 6.01], [6.662, 0.107, 13.671], [4.806, 2.988, 10.635], [2.758, 0.631, 9.798], [4.439, 0.126, 7.854], [9.673, 4.151, 13.484], [9.932, 1.533, 7.51], [7.44, 3.849, 11.505], [1.785, 9.977, 10.411], [4.454, 6.872, 11.979], [4.771, 2.489, 9.032], [1.387, 7.698, 13.429], [4.6, 4.599, 10.563], [3.667, 1.329, 8.656], [3.157, 6.651, 9.786], [2.744, 3.464, 5.582], [8.448, 7.494, 6.808], [10.275, 7.949, 13.311], [5.966, 3.605, 16.426], [3.612, 7.319, 6.538], [1.775, 7.083, 11.967], [7.721, 10.218, 6.07], [0.664, 5.128, 5.89], [2.115, 6.365, 8.587], [6.062, 6.389, 8.277], [5.556, 0.184, 12.496], [2.249, 4.91, 6.131], [8.604, 1.15, 8.363], [9.87, 1.815, 5.906], [3.799, 2.355, 11.692], [0.778, 9.039, 9.562], [9.413, 7.558, 10.798], [9.361, 3.34, 5.568], [0.924, 1.578, 5.441], [7.606, 2.42, 8.178], [9.434, 7.773, 8.086], [8.337, 8.736, 5.768], [10.278, 7.728, 9.445], [4.711, 6.505, 7.417], [6.332, 2.728, 11.193], [7.852, 10.403, 7.682], [7.725, 7.409, 12.746], [9.651, 4.77, 6.312], [9.295, 4.494, 7.885], [0.672, 6.391, 9.268], [6.132, 10.405, 5.725], [3.072, 6.178, 5.482], [3.428, 6.041, 17.289], [4.128, 8.732, 5.952], [7.008, 7.414, 7.502], [8.808, 6.131, 5.978], [6.715, 4.896, 8.266], [2.352, 7.602, 7.548], [1.918, 6.596, 14.463], [8.712, 0.802, 5.326], [3.066, 9.046, 11.009], [2.51, 1.845, 7.637], [9.004, 0.989, 9.92], [6.641, 5.194, 11.955], [8.429, 3.286, 12.669], [7.685, 1.06, 23.113], [2.17, 6.265, 18.993], [2.305, 9.917, 19.116], [0.7, 8.833, 16.408], [3.312, -0.403, 17.373], [7.655, 2.811, 21.158], [8.718, 3.06, 17.457], [6.308, 4.465, 19.102], [0.0, 8.046, 23.186], [8.829, 7.967, 19.478], [8.858, 4.561, 19.581], [0.932, 3.092, 17.214], [3.81, 4.549, 21.642], [7.689, 8.053, 23.122], [7.652, 9.8, 21.166], [1.083, 4.482, 19.369], [4.929, 2.802, 21.346], [2.439, 1.053, 23.125], [7.658, 6.311, 21.157], [3.47, 1.057, 19.615], [-0.315, 6.305, 21.357], [7.542, 2.796, 19.08], [3.564, 4.569, 19.48], [8.76, 1.074, 19.477], [2.441, 8.044, 23.113], [6.399, 6.302, 22.739], [3.627, 2.75, 17.515], [9.065, 4.557, 21.644], [6.374, 1.283, 18.575], [8.143, 7.316, 15.314], [6.394, 2.806, 22.739], [2.406, 6.282, 21.165], [7.34, 6.366, 19.114], [7.404, 9.893, 18.881], [9.065, 8.052, 21.656], [2.4, 9.806, 21.168], [2.4, 2.793, 21.159], [2.439, 4.54, 23.119], [9.066, 1.054, 21.651], [-0.002, 1.055, 23.181], [-0.004, 4.555, 23.177], [6.397, 9.804, 22.747], [-0.45, 7.909, 17.776], [5.954, 6.35, 17.421], [-0.323, 2.804, 21.36], [1.15, 9.8, 22.756], [5.25, 8.05, 23.17], [-0.322, 9.802, 21.373], [4.762, 4.473, 17.748], [3.746, 6.262, 15.156], [5.244, 4.553, 23.168], [0.396, 3.078, 13.387], [7.686, 4.561, 23.109], [-0.361, 4.535, 17.972], [2.265, 2.707, 18.99], [3.584, 8.031, 19.335], [6.032, 9.663, 17.311], [1.149, 6.296, 22.749], [4.857, 8.121, 17.681], [3.332, 1.038, 14.795], [3.808, 1.054, 21.648], [1.063, 8.181, 19.091], [5.246, 1.059, 23.172], [1.053, 0.949, 18.802], [6.318, 8.111, 19.258], [3.817, 8.048, 21.646], [2.224, 9.849, 15.649], [4.924, 9.803, 21.362], [8.238, 0.235, 13.201], [1.149, 2.8, 22.747], [4.931, 6.299, 21.348], [0.719, 6.205, 17.546], [8.698, 6.118, 17.584], [0.824, 0.835, 15.63], [1.896, 2.768, 15.195], [9.262, 4.495, 15.005], [6.326, 1.157, 14.861], [7.449, 5.272, 15.918], [8.853, 9.693, 17.468], [5.135, 1.149, 16.691], [9.685, 5.517, 12.546], [3.528, 4.306, 15.058], [3.495, 0.423, 12.624], [3.895, 8.177, 15.818], [-0.528, 1.178, 17.354], [9.627, 1.232, 11.947], [5.249, 3.088, 14.119], [9.126, 9.269, 14.954], [2.159, 9.107, 13.716], [5.838, 6.34, 14.534]]}, "notes_on_the_results": {"known_limit": "Where our DFT code holds a lanthanide's 4f shell in the core, it uses pslibrary's PAW files with an added f projector. That projector was set by agreement with VASP, so a repeat in VASP isn't wholly independent. "}, "run_times": ["melt and quench of 2 cells with the learned potential PET-MAD, 64 runs (162 atoms): 2,286 to 7,151 s each on 4 vCPUs (AMD EPYC, Intel Xeon).", "r²SCAN relaxation in our DFT code, 127 runs (162 atoms): 120 to 1,140 s each on 16 vCPUs (AMD EPYC, Intel Xeon).", "HSE06 single point in our DFT code, 4 runs (162 atoms): 818 to 1,476 s each on 16 vCPUs (Intel Xeon)."]}